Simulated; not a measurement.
{"formula": "BaTiO3", "space_group": "Pm-3m", "property": "relaxed structure and formation energy", "method": {"name": "r²SCAN", "program": "dft", "known_error": "On oxides and halides in our tests, it missed measured formation enthalpies by 0.07 eV per atom and volumes by 1% on average. Its competing phases and elements may have used one too. Put on one zero, their energies agreed within 0.13 meV per atom in nine of ten, but about one magnetic run in fifty ended in another state."}, "notes": ["A learned potential took the relaxation's first steps, and DFT finished it. No distortion of lower symmetry was looked for, except any that an order of spins or orbitals brings, so the crystal may be unstable against one.", "The hull is built from a list of measured and predicted phases of these elements, in the same method. Most of those were relaxed by a learned potential and then loosely by DFT, which in a few left the potential's cell as it was.", "In our tests the cohesive energies of 22 transition metals missed by 0.4 eV per atom on average, and a compound carries its elements' errors in proportion.", "The formation energy is relative to bcc Ba, ω-Ti (lower in r²SCAN than its usual form) and O₂ molecules.", "A real form can lie above another if it is made at high pressure or temperature. DFT can also misrank two forms, as r²SCAN puts rutile above anatase, and hcp Co above bcc.", "The gap in r²SCAN is typically 20 to 30% too narrow, by our tests."], "structure": {"cell": {"a": 3.994}, "sites": [["Ba", "1a", 0, 0, 0], ["Ti", "1b", 0.5, 0.5, 0.5], ["O", "3c", 0, 0.5, 0.5]], "relaxed_in": "r²SCAN", "before_relaxation": {"source": "a calculated one from the Materials Project", "space_group": "Pm-3m", "cell": {"a": 4.008}, "sites": [["Ba", "1a", 0, 0, 0], ["Ti", "1b", 0.5, 0.5, 0.5], ["O", "3c", 0, 0.5, 0.5]]}}, "values": {"formation_energy_eV_per_atom": -3.4, "energy_above_hull_meV_per_atom": 9, "cohesive_energy_eV_per_atom": 6.45, "band_gap_eV": 2.17, "gap_is_direct": false, "least_direct_gap_eV": 2.28, "density_g_per_cm3": 6.08, "volume_Å3_per_atom": 12.74, "magnetic_order": "none", "dimensions_of_bonding": 3, "is_polar": false, "nearest_neighbours_Å": {"Ti–O": 2.0, "Ba–O": 2.82}, "neighbours": {"Ba": "12 O at 2.82 Å [BaO₁₂ cuboctahedron]", "Ti": "6 O at 2.00 Å [TiO₆ octahedron]", "O": "2 Ti at 2.00 Å (180° apart) and 4 Ba at 2.82 Å"}, "shortest_distances_of_other_pairs_Å": {"Ba–Ti": 3.46, "Ba–Ba": 3.99, "Ti–Ti": 3.99}, "lowest_mixture_of_other_formulas": [{"formula": "Ba4Ti3O10", "space_group": "Fmm2", "share_of_atoms": 0.68, "formation_energy_eV_per_atom": -3.355, "structure_is_from": "the Materials Project"}, {"formula": "BaTi2O5", "space_group": "Pnma", "share_of_atoms": 0.32, "formation_energy_eV_per_atom": -3.394, "structure_is_from": "the Materials Project"}], "energy_above_that_mixture_meV_per_atom": -32}, "measured": ["Measured at 298 K, in space group P4mm: a = 3.990 Å and c = 4.023 Å (Aimi et al., Journal of the Ceramic Society of Japan, 2020; COD 1559964). The relaxed volume is 0.5% smaller. The relaxed crystal is more symmetric than the measured one: its cell's shape differs by strains of up to 0.6%, and its atoms are displaced by up to 0.11 Å.", "The measured activation energy for migration of its O atoms is 0.7 eV, by way of vacancies, from 466 to 1,273 K, from measured and published diffusion coefficients (assessed by Kessel et al., Physical Chemistry Chemical Physics, 2015).", "The measured enthalpy of formation is −3.441 eV per atom, at room temperature, for the crystal whose published structure has space group P4mm (quoted by Friedrich et al., arXiv:1811.08952, 2018).", "The measured band gap is 3.2 eV, at an unstated temperature, on a bulk sample, for the crystal whose published structure has space group P4mm (quoted by Rault et al., arXiv:1302.4603, 2013).", "The measured isotropic Poisson's ratio is 0.31, on a polycrystal, for the crystal whose published structure has space group P4mm (quoted by Ogawa, Ferroelectric Materials – Synthesis and Characterization, 2015).", "The measured highest Raman-active phonon that isn't an LO mode is 515 cm⁻¹, by Raman scattering, on a single crystal, for the crystal whose published structure has space group P4mm (Zhang et al., arXiv:2511.14974, 2025).", "The measured spontaneous polarisation is 26 μC/cm², along c, at room temperature, on a single crystal, for the crystal whose published structure has space group P4mm (quoted by Li et al., Journal of Applied Physics, 2005).", "The measured piezoelectric coefficient d₃₃ is 90 pC/N, along c, at room temperature, on a single crystal, for the crystal whose published structure has space group P4mm (quoted by Li et al., Journal of Applied Physics, 2005).", "The measured quadrupole coupling of its Ba atoms is 2.8 MHz, for ¹³⁷Ba, at room temperature, for the crystal whose published structure has space group P4mm (quoted by Veerapandiyan et al., arXiv:2111.11179, 2021).", "A measured enthalpy of formation is usually for about 298 K, and from the elements in their standard states. It includes zero-point motion and the heat that the compound and its elements take up from 0 K, which a calculated formation energy leaves out.", "A measured gap includes the effects of vibrations and of spin–orbit coupling, which usually narrow it, and an optical one is lower again by the exciton's binding. Where the gap is indirect, a value that isn't said to be direct or indirect may be the lowest direct gap.", "Measured: band gap 3.41 eV (thermal gap from high-temperature equilibrium conductivity (above 600 C), conductivity minimum vs PO2).", "Measured: density 6.02 g/cm³ (cubic).", "Measured: density 6.017 g/cm³ (cubic, above 393 K).", "Measured on BaTiO3 (P4mm): formation enthalpy -1647 kJ/mol (298 K).", "Measured on BaTiO3 (tetragonal, P4mm): formation enthalpy -1641 kJ/mol.", "Measured on BaTiO3 (P4mm): formation enthalpy -1659.8 kJ/mol (298 K).", "Measured: volume 12.87 Å³/atom (diffraction)."], "notes_on_the_results": {"notes": ["Through its 12 O, Ba shares faces with 6 Ba and 8 Ti, and corners with 12 Ba. Through its 6 O, Ti shares faces with 8 Ba, and corners with 6 Ti (Ti–O–Ti 180°).", "The crystal lies 9 meV per atom above another structure of this formula, a measured one (COD 9016624) in space group R3m. That structure has a formation energy of −3.408 eV per atom and 13.0 Å³ per atom, and is listed with 5 atoms in its primitive cell. On its own mesh of k-points, that structure's gap is 2.9 eV in r²SCAN.", "The BaTi₂O₅ in the mixture lies 4 meV per atom below a measured form, which is in space group C2 (COD 2013673).", "The relaxed crystal is itself among the listed phases, one from the Materials Project, and the Materials Project or the COD lists a sample in its space group.", "No moments survive from a start with parallel spins.", "The band gap is indirect, from R to Γ. The least direct gap lies at Γ."]}, "run_times": {"relaxation_and_ground_state": ["r²SCAN single point, 2 runs (5 atoms): 3 s (686 k-points) and 18 s (128 k-points, spin-polarised) on 4 vCPUs (Intel Xeon).", "r²SCAN relaxation (5 atoms, 128 k-points, 4 steps): 4 s on 4 vCPUs (Intel Xeon).", "r²SCAN single point with band energies, 2 runs (5 atoms, 128 k-points): 3 s (bands at 4 k-points) and 4 s (bands at 44 k-points) on 4 vCPUs (Intel Xeon).", "Together these used 2.1 vCPU-minutes."]}}